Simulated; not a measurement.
{"formula": "CePdAs", "space_group": "P6_3/mmc", "property": "surface energy and work function", "of": {"face": "(1 0 -1 0)", "termination": "PdAs, with 2 Ce at 1.27 Å beneath it as cut"}, "method": {"name": "r²SCAN on a slab", "program": "dft", "known_error": "In our r²SCAN tests on four faces of Fe and Ni, work functions were 0.25 to 1.0 eV too low, and Fe's mean surface energy matched measurement; other magnets' are untested."}, "notes": ["The slab was started in the crystal's magnetic order, and no other was tried at the face.", "Its f electrons can settle in other orbitals than the crystal's, which isn't checked directly. In our tests that moved a metal's surface energy by about 0.1 J/m², and made an oxide's far too high.", "The surface stress is rough: in our test on one face of a metal, it went from 0.8 to 1.9 N/m with the mesh and the thickness.", "The moments are sizes, for each element's outermost atoms, however deep those lie. Each is within a sphere whose radius is about 0.4 of its atom's shortest bond, so a change in that bond at the face changes the value by that alone.", "The cut breaks 11.6 Ce–As (3.20 Å), 11.6 Ce–Pd (3.20 Å) and 11.6 Pd–As (2.53 Å) bonds per nm², for the two new faces together.", "The slab is bare and stoichiometric. A learned potential (PET-OMat) chose its cut and starting positions, from which r²SCAN relaxed it. A reconstruction may have been missed, and no other thickness was tried.", "The remaining notes are on the crystal's structure and ground state.", "r²SCAN leaves the 4f electron of trivalent Ce at the Fermi level, which can make an insulator a metal. A partly filled 4f shell has several states in r²SCAN, and a calculation can end in one that is up to 0.1 eV per atom above the lowest.", "r²SCAN can give a metal moments that are too large, or that the real one lacks, and can choose the wrong order."], "caution": "The crystal's structure or ground state is in some doubt; see the notes after the results.", "structure": {"cell": {"a": 4.382, "c": 7.859}, "sites": [["Ce", "2a", 0, 0, 0], ["Pd", "2c", "1/3", "2/3", 0.25], ["As", "2d", "1/3", "2/3", 0.75]], "relaxed_in": "r²SCAN", "starting_structure": "a calculated one from the Materials Project", "slab": {"atoms": 18, "thickness_A": 11.4, "surface_cell": {"a": 4.38, "b": 7.86, "gamma": 90.0}}}, "values": {"surface_energy_J_per_m2": 1.41, "work_function_eV": 4.07, "tensile_surface_stress_averaged_over_directions_N_per_m": 1.3, "outer_atoms_move_out_from_slab_middle_A": {"Pd": -0.12, "As": -0.11}, "moment_within_spheres_of_topmost_atoms_μB": {"Ce": 1.0}, "their_moment_within_spheres_in_the_crystal_μB": {"Ce": 1.01}}, "ground_state": {"method": "r²SCAN", "program": "dft", "energy_above_hull_meV_per_atom": 0, "magnetic_order": "ferromagnetic", "kind_of_order_is_decided_in_this_method": false}, "notes_on_the_results": {"notes": ["Another cut of this face gives 1.44 J/m².", "The remaining notes are on the crystal's structure and ground state.", "Learned potentials relaxed some other structures of this formula and put them higher, and DFT didn't calculate them, so one may still be lower.", "The magnetic order is undecided, since the lowest states are too close to rank with confidence.", "The ground state's bands, in r²SCAN, touch or overlap only slightly, and that functional can close a real gap."]}, "run_times": {"this_property": ["The learned potential PET-OMat, first guess at the structure, which DFT may not use (6 atoms): 11 s on 4 vCPUs (Intel Xeon).", "The learned potential PET-OMat, screening and relaxations of candidate slabs, 3 runs (at most 96 atoms): from 25 s (1 face) to 3.5 min (13 faces) on 16 vCPUs, summing to 5.0 min.", "r²SCAN relaxation in a fixed cell, 3 runs (spin-polarised, cell with vacuum): from 9.1 min (18 atoms, 45 k-points, 5 steps) to 47 min (18 atoms, 45 k-points, 12 steps) on 16 vCPUs (AMD EPYC), summing to 75 min.", "r²SCAN relaxation in a fixed cell (24 atoms, 45 k-points, spin-polarised, cell with vacuum, 6 steps): 46 min on 32 vCPUs (AMD EPYC).", "r²SCAN single point, with its SCF unconverged, 2 runs (24 atoms, spin-polarised, cell with vacuum): 13 min (65 k-points) and 20 min (104 k-points) on 16 vCPUs (AMD EPYC).", "r²SCAN single point, 2 runs (24 atoms, spin-polarised, cell with vacuum): 16 min (65 k-points) and 77 min (104 k-points) on 32 vCPUs.", "r²SCAN single point, 4 runs (spin-polarised): from 4.0 min (6 atoms, 1,560 k-points) to 14 min (18 atoms, 91 k-points, cell with vacuum) on 16 vCPUs (AMD EPYC), summing to 30 min.", "r²SCAN single point (6 atoms, 1,638 k-points, spin-polarised): 13 min on 4 vCPUs (AMD EPYC).", "r²SCAN relaxation in a fixed cell, with its SCF unconverged (24 atoms, 45 k-points, spin-polarised, cell with vacuum): 8.4 min on 16 vCPUs (AMD EPYC).", "Together these used 115 vCPU-hours.", "These runs were for 4 cuts of its faces together."]}}